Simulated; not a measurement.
{"formula": "Ba5SrLa2Fe4O15", "space_group": "Cc", "property": "relaxed structure and formation energy", "method": {"name": "r²SCAN+U (U = 2.5 eV on Fe)", "program": "dft", "known_error": "On oxides and halides with a U in our tests, it missed measured formation enthalpies by 0.03 eV per atom and volumes by 1% on average. Its competing phases and elements may have used any of our builds. Put on one zero, their energies agreed within 0.13 meV per atom in nine of ten, but about one magnetic run in fifty ended in another state."}, "notes": ["A learned potential took the relaxation's first steps, and DFT finished it. No distortion of lower symmetry was looked for, except any that an order of spins or orbitals brings, so the crystal may be unstable against one.", "The hull is built from a list of measured and predicted phases of these elements, in the same method. Most of those were relaxed by a learned potential and then loosely by DFT, which in a few left the potential's cell as it was.", "The energies of the metals with a U, and of O₂, F₂ and Cl₂, each have a shift that is fitted to measured formation enthalpies.", "A label such as Ba1 counts that element's sites, in the structure's order.", "Our list of phases has no other structure of this formula, so none was compared.", "The relaxed crystal is itself among the listed phases, one from the Materials Project.", "In our tests on oxides, the gap in r²SCAN with a U missed measured ones by 0.5 eV on average, and was about as often too wide as too narrow.", "r²SCAN+U can choose the wrong magnetic order, or give one to a crystal that really has none."], "caution": "Some of these results are doubtful; see the notes after them.", "structure": {"cell": {"a": 11.837, "b": 20.487, "c": 7.054, "beta": 90.23}, "sites": [["Ba", "4a", 0, -0.0003, 0], ["Ba", "4a", 0.0066, 0.175, 0.1577], ["Ba", "4a", 0.0013, 0.3317, 0.4718], ["Ba", "4a", 0.2381, 0.4131, 0.1638], ["Ba", "4a", 0.2568, 0.0914, 0.6551], ["Sr", "4a", 0.2854, 0.2411, 0.3252], ["La", "4a", 0.2207, 0.2635, 0.8238], ["La", "4a", 0.4947, 0.0215, 0.3269], ["Fe", "4a", 0.2313, 0.4143, 0.6601], ["Fe", "4a", 0.2654, 0.0916, 0.1546], ["Fe", "4a", 0.4986, 0.1672, 0.5142], ["Fe", "4a", 0.5022, 0.3212, 0.1586], ["O", "4a", 0.0032, 0.251, 0.8314], ["O", "4a", 0.1231, 0.2938, 0.1554], ["O", "4a", 0.126, 0.3776, 0.836], ["O", "4a", 0.1324, 0.2019, 0.527], ["O", "4a", 0.1269, 0.4654, 0.5225], ["O", "4a", 0.136, 0.0591, 0.2661], ["O", "4a", 0.2368, 0.1662, 0.0089], ["O", "4a", 0.2766, 0.3399, 0.53], ["O", "4a", 0.3437, 0.4648, 0.7671], ["O", "4a", 0.3534, 0.0302, 0.0221], ["O", "4a", 0.3714, 0.309, 0.0111], ["O", "4a", 0.3755, 0.1233, 0.3309], ["O", "4a", 0.3785, 0.2077, 0.6652], ["O", "4a", 0.5148, 0.4027, 0.2694], ["O", "4a", 0.4973, 0.0832, 0.6599]], "relaxed_in": "r²SCAN+U (U = 2.5 eV on Fe)", "before_relaxation": {"source": "a calculated one from the Materials Project", "space_group": "Cc", "cell": {"a": 11.967, "b": 20.697, "c": 7.164, "beta": 90.15}, "sites": [["Ba", "4a", 0, 0, 0], ["Ba", "4a", 0.0004, 0.1743, 0.1644], ["Ba", "4a", 0.0012, 0.3318, 0.4794], ["Ba", "4a", 0.2401, 0.4112, 0.1656], ["Ba", "4a", 0.2588, 0.0881, 0.6624], ["Sr", "4a", 0.2822, 0.2391, 0.3339], ["La", "4a", 0.2186, 0.2603, 0.8337], ["La", "4a", 0.4997, 0.0212, 0.3366], ["Fe", "4a", 0.2321, 0.4113, 0.6641], ["Fe", "4a", 0.2685, 0.0899, 0.1622], ["Fe", "4a", 0.4981, 0.1672, 0.5247], ["Fe", "4a", 0.4985, 0.321, 0.1645], ["O", "4a", 0.0037, 0.2498, 0.8424], ["O", "4a", 0.1212, 0.2935, 0.1648], ["O", "4a", 0.1261, 0.3768, 0.8425], ["O", "4a", 0.1319, 0.1967, 0.5358], ["O", "4a", 0.1353, 0.4685, 0.5303], ["O", "4a", 0.1451, 0.0482, 0.2649], ["O", "4a", 0.229, 0.1641, 0.0213], ["O", "4a", 0.2704, 0.3356, 0.5355], ["O", "4a", 0.3558, 0.453, 0.7659], ["O", "4a", 0.3639, 0.0319, 0.0299], ["O", "4a", 0.3673, 0.3035, 0.0217], ["O", "4a", 0.376, 0.1217, 0.3423], ["O", "4a", 0.3769, 0.2069, 0.6759], ["O", "4a", 0.4987, 0.404, 0.2658], ["O", "4a", 0.4995, 0.0829, 0.6688]]}}, "values": {"formation_energy_eV_per_atom": -2.748, "energy_above_hull_meV_per_atom": 0, "band_gap_eV": 2.85, "gap_is_direct": false, "least_direct_gap_eV": 2.89, "density_g_per_cm3": 5.88, "volume_Å3_per_atom": 15.84, "magnetic_order": "ferrimagnetic", "kind_of_order_is_decided_in_this_method": false, "net_moment_μB_per_formula_unit": 10.0, "dimensions_of_bonding": 3, "is_polar": true, "nearest_neighbours_Å": {"Fe–O": 1.84, "La–O": 2.38, "Sr–O": 2.44, "Ba–O": 2.57}, "neighbours": {"Ba1": "6 O at 2.57 to 2.75 Å [BaO₆ octahedron, angles 76 to 106°]", "Ba2 and Ba5": "10 O at 2.77 to 3.54 Å and 4 Fe at 3.39 to 3.53 Å", "Ba3": "12 O at 2.72 to 3.35 Å and 1 Fe at 3.23 Å [BaO₁₂ cuboctahedron]", "Ba4": "10 O at 2.76 to 3.36 Å", "Sr": "8 O at 2.44 to 2.81 Å", "La1 and La2": "8 O at 2.38 to 2.72 Å", "Fe1, Fe2 and Fe4": "4 O at 1.84 to 1.92 Å [FeO₄ tetrahedron, angles 97 to 117°]", "Fe3": "6 O at 1.95 to 2.17 Å [FeO₆ octahedron, uneven bonds, angles 87 to 96°]", "O1": "2 Fe at 1.92 and 2.11 Å (177° apart), 1 Sr at 2.58 Å, 1 La at 2.59 Å and 2 Ba at 2.78 and 3.03 Å", "O2, O4 and O13": "1 Fe at 1.86 to 1.96 Å, 1 Sr at 2.44 to 2.72 Å, 1 La at 2.46 to 2.69 Å and 3 Ba at 2.72 to 3.10 Å", "O3": "2 Fe at 1.92 and 2.17 Å (175° apart), 2 La at 2.59 Å and 2 Ba at 2.76 and 3.10 Å", "O5 and O10": "1 Fe at 1.88 to 1.89 Å, 2 La (1 at 2.38 to 2.41 and 1 at 2.68 to 2.72 Å) and 3 Ba at 2.90 to 3.35 Å", "O6 and O14": "1 Fe at 1.85 Å and 5 Ba at 2.58 to 3.49 Å", "O7 and O11": "1 Fe at 1.87 to 1.88 Å, 1 La at 2.39 to 2.40 Å, 1 Sr at 2.77 to 2.81 Å and 3 Ba at 2.87 to 3.28 Å", "O8": "1 Fe at 1.86 Å, 1 Sr at 2.49 Å, 1 La at 2.68 Å and 3 Ba (1 at 2.88, 1 at 3.02 and 1 at 3.29 Å)", "O9": "1 Fe at 1.84 Å and 5 Ba (3 at 2.57 to 2.89 and 2 at 3.25 to 3.54 Å)", "O12": "2 Fe at 1.91 and 2.14 Å (175° apart), 1 La at 2.52 Å, 1 Sr at 2.64 Å and 2 Ba at 2.77 and 3.09 Å", "O15": "1 Fe at 2.01 Å, 2 La at 2.45 and 2.67 Å and 3 Ba (1 at 2.81 and 2 at 2.85 Å)"}, "shortest_distances_of_other_pairs_Å": {"Sr–Fe": 3.23, "La–Fe": 3.27, "Ba–Ba": 3.53, "Sr–La": 3.63, "La–La": 3.64, "Ba–Sr": 3.74, "Ba–La": 3.75}, "lowest_mixture_of_other_formulas": [{"formula": "Ba6La2Fe4O15", "space_group": "Cc", "share_of_atoms": 0.667, "formation_energy_eV_per_atom": -2.724, "structure_is_from": "the Materials Project"}, {"formula": "BaLa2Fe2O7", "space_group": "I4/mmm", "share_of_atoms": 0.148, "formation_energy_eV_per_atom": -2.886, "structure_is_from": "the Materials Project"}, {"formula": "Ba2SrFe2O6", "space_group": "I4/mmm", "share_of_atoms": 0.136, "formation_energy_eV_per_atom": -2.509, "structure_is_from": "OQMD"}, {"formula": "SrO", "space_group": "Fm-3m", "share_of_atoms": 0.049, "formation_energy_eV_per_atom": -3.05, "structure_is_from": "the Materials Project"}], "energy_above_that_mixture_meV_per_atom": -13}, "notes_on_the_results": {"notes": ["Through its 6 to 12 O, each Ba shares faces with 2 to 5 Ba, 0 to 2 Sr, 0 to 4 La and 0 to 5 Fe, edges with 0 to 5 Ba and 0 to 4 Fe, and corners with 3 to 9 Ba, 0 to 1 Sr, 0 to 2 La and 0 to 6 Fe. Through its 8 O, Sr shares faces with 6 Ba, 2 La and 1 Fe, edges with 2 Fe, and corners with 3 Ba, 2 La and 3 Fe. Through its 8 O, La1 shares faces with 6 Ba, 2 Sr and 1 Fe, edges with 2 Fe, and corners with 3 Ba, 1 Sr, 1 La and 3 Fe. Through its 8 O, La2 shares faces with 6 Ba, 2 La and 1 Fe, edges with 2 Fe, and corners with 3 Ba, 1 Sr, 1 La and 3 Fe. Through its 4 to 6 O, each Fe shares faces with 1 to 5 Ba, 0 to 1 Sr and 0 to 2 La, edges with 0 to 4 Ba, 0 to 1 Sr and 0 to 2 La, and corners with 0 to 2 Ba, 0 to 1 Sr, 1 to 2 La and 1 to 3 Fe (Fe–O–Fe 175 to 177°).", "The formation energy is relative to bcc Ba, fcc Sr (ferromagnetic in r²SCAN, unlike the real metal; the moments lower that metal by about 8 meV per Sr atom), double hcp La, Fe's fitted energy and O₂'s fitted energy.", "The magnetic order is undecided, since the lowest states are too close to rank with confidence.", "The gap depends on the order: in r²SCAN+U and on the same k-points, another state, with opposed spins and no net moment, has a gap that is 0.14 eV wider.", "Occupations of the d shells' natural orbitals, out of 1 for each spin, with U = 2.5 eV on Fe: Fe1, majority 1.00 × 2, 0.99 × 3 and minority 0.24, 0.23, 0.22, 0.14, 0.13; Fe2, majority 1.00 × 2, 0.99 × 3 and minority 0.24, 0.23, 0.22, 0.14 × 2; Fe3, majority 1.00 × 3, 0.99 × 2 and minority 0.28, 0.27, 0.11 × 2, 0.10; Fe4, majority 1.00 × 2, 0.99 × 3 and minority 0.25, 0.23, 0.22, 0.14 × 2.", "The band gap runs from the top of the valence bands at Γ in the majority spin to the bottom of the conduction bands at the zone-boundary point k = (0, 1, 0) in the other. The least direct gap within one spin lies at the zone-boundary point k = (0, 1, 0). Here k is in the reciprocal axes of the conventional cell."]}, "run_times": {"relaxation_and_ground_state": ["The learned potential PET-OMat, first guess at the structure, which DFT may not use (54 atoms): 15 s on 4 vCPUs (Intel Xeon).", "r²SCAN+U single point, 75 runs: from 16 s (54 atoms, 12 k-points, spin-polarised, light settings) to 4.2 min (108 atoms, 24 k-points, spin-polarised) on 16 vCPUs, summing to 44 min.", "r²SCAN+U single point, 3 runs (54 atoms, spin-polarised): from 2.5 min (12 k-points, light settings) to 7.4 min (48 k-points) on 4 vCPUs (Intel Xeon), summing to 14 min.", "r²SCAN+U relaxation (54 atoms, 12 k-points, spin-polarised, 7 steps): 9 s on one H100 GPU.", "r²SCAN+U relaxation, 2 runs (spin-polarised, 5 steps): 50 s (54 atoms, 12 k-points) and 1.7 min (108 atoms, 6 k-points) on 16 vCPUs (AMD EPYC).", "r²SCAN+U single point with band energies, 2 runs (54 atoms, 48 k-points, spin-polarised): 2.0 min (bands at 12 k-points) and 3.4 min (bands at 42 k-points) on 16 vCPUs (AMD EPYC).", "Together these used 15 vCPU-hours and 9 s of an H100."]}}